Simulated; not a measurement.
{"formula": "BaTi2O5", "space_group": "C2/m", "property": "Seebeck coefficient against doping and temperature", "of": {"carriers": "electrons"}, "method": {"name": "Boltzmann equation at a constant relaxation time, on r²SCAN's bands with spin–orbit coupling", "program": "The DFT code and BoltzTraP2 26.3.1", "known_error": "In our only tests with gaps over 1 eV in r²SCAN, on three oxides and TiCoSb, whose gaps reach 2.2 eV, it fell short of all 14 measured coefficients, typically by a third. Our checks add no k-points between the lines that a note describes, so a value can occasionally be off by several times what they show, above all where many bands cross near an edge, as in a supercell."}, "notes": ["Each mass is that of one parabolic band with as many electrons and the same conductivity or Seebeck coefficient.", "The values without an axis are for grains of all orientations side by side. In so low a symmetry the axes are the conductivity's principal ones, which are found anew at each doping and temperature.", "While one sign of carrier conducts, the coefficient depends on how the relaxation time changes with energy, and not on its length. The second set of values has scattering in proportion to the density of states, which in doped crystals missed measurements by more, nearly always falling short, and sometimes had the wrong sign.", "The highest power factor is sought among the dopings of 10¹⁷ to 10²¹ per cm³ that give the coefficient the carriers' own sign, and leave the Fermi level within 0.5 eV of the gap.", "Doping only moves the Fermi level in the static crystal's bands, which is crude at 10²¹ per cm³. Phonon drag and polarons are left out, and whether the crystal can be so doped or so heated isn't calculated.", "The remaining notes are on the crystal's structure and ground state.", "A measured crystal that otherwise matches it is reported with a distortion to a lower symmetry, which the calculated one lacks.", "A real form can lie above another if it is made at high pressure or temperature. DFT can also misrank two forms, as r²SCAN puts rutile above anatase, and hcp Co above bcc.", "The gap in r²SCAN is typically 20 to 30% too narrow, by our tests."], "caution": "The crystal's structure or ground state is in some doubt; see the notes after the results.", "structure": {"cell": {"a": 16.938, "b": 3.885, "c": 9.525, "beta": 103.04}, "sites": [["Ba", "2a", 0, 0, 0], ["Ba", "4i", 0.1311, 0, 0.4843], ["Ti", "4i", 0.2945, 0, 0.1267], ["Ti", "4i", 0.3331, 0, 0.8031], ["Ti", "4i", 0.4617, 0, 0.2907], ["O", "2d", 0, 0.5, 0.5], ["O", "4i", 0.0344, 0, 0.7085], ["O", "4i", 0.1756, 0, 0.1619], ["O", "4i", 0.2353, 0, 0.8996], ["O", "4i", 0.2887, 0, 0.6221], ["O", "4i", 0.3479, 0, 0.3133], ["O", "4i", 0.3923, 0, 0.0747], ["O", "4i", 0.4417, 0, 0.7882]], "relaxed_in": "r²SCAN", "starting_structure": "a calculated one from the Materials Project"}, "values": {"net_doping_per_cm3": [1e+18, 1e+19, 1e+20, 1e+21], "seebeck_coefficient_microvolt_per_K": {"300 K": [-503, -307, -132, -36], "600 K": [-597, -400, -211, -71], "900 K": [-654, -456, -263, -102]}, "seebeck_coefficient_with_scattering_by_density_of_states_microvolt_per_K": {"300 K": [-452, -257, -89, -15], "600 K": [-538, -341, -153, -31], "900 K": [-590, -393, -200, -49]}, "seebeck_coefficient_by_axis_microvolt_per_K": {"best conducting": {"300 K": [-505, -309, -135, -44], "600 K": [-606, -409, -221, -81], "900 K": [-667, -469, -276, -113]}, "second": {"300 K": [-501, -305, -129, -18], "600 K": [-588, -390, -199, -47], "900 K": [-636, -438, -243, -76]}, "third": {"300 K": [-496, -300, -123, -10], "600 K": [-575, -378, -185, -34], "900 K": [-621, -422, -227, -64]}}, "conductivity_over_relaxation_time_1e18_per_ohm_m_s": {"300 K": [0.029, 0.29, 2.8, 20], "600 K": [0.026, 0.26, 2.5, 19], "900 K": [0.023, 0.23, 2.3, 18]}, "conductivity_over_relaxation_time_by_axis_1e18_per_ohm_m_s": {"best conducting": {"300 K": [0.051, 0.51, 5.0, 42], "600 K": [0.048, 0.48, 4.7, 41], "900 K": [0.045, 0.45, 4.4, 39]}, "second": {"300 K": [0.024, 0.24, 2.3, 13], "600 K": [0.021, 0.21, 2.0, 12], "900 K": [0.017, 0.17, 1.7, 11]}, "third": {"300 K": [0.012, 0.12, 1.1, 4.5], "600 K": [0.01, 0.1, 0.93, 4.4], "900 K": [0.0078, 0.078, 0.73, 4.0]}}, "fermi_level_above_the_conduction_band_bottom_eV": {"300 K": [-0.09, -0.02, 0.06, 0.27], "600 K": [-0.23, -0.11, 0.03, 0.26], "900 K": [-0.4, -0.22, -0.03, 0.24]}, "conductivity_mass_in_electron_masses": {"300 K": [0.96, 0.97, 1.0, 1.4], "600 K": [1.1, 1.1, 1.1, 1.5], "900 K": [1.2, 1.2, 1.2, 1.6]}, "seebeck_mass_in_electron_masses": {"300 K": [1.1, 1.1, 1.1, 1.2], "600 K": [1.1, 1.1, 1.1, 1.2], "900 K": [1.2, 1.2, 1.2, 1.2]}, "highest_power_factor_over_relaxation_time_1e10_W_per_m_K2_s": {"300 K": 4.9, "600 K": 13, "900 K": 21}, "doping_at_that_power_factor_per_cm3": {"300 K": 9e+19, "600 K": 3e+20, "900 K": 4e+20}, "seebeck_coefficient_at_that_power_factor_microvolt_per_K": {"300 K": -137, "600 K": -145, "900 K": -154}, "gap_of_these_bands_eV": 2.29}, "ground_state": {"method": "r²SCAN", "program": "dft", "energy_above_hull_meV_per_atom": 8, "magnetic_order": "none"}, "notes_on_the_results": {"notes": ["The bands have a gap of 2.29 eV, against a gap of 2.29 eV without spin–orbit coupling.", "Within 0.3 eV of their bottom, the conduction bands have minima at the zone-boundary point k = (1, 0, −0.5) (one valley). Here k is in the reciprocal axes of the conventional cell. Valleys with a barrier of under 15 meV between them count as one. Where two bands cross, the interpolation can make the crossing look like a valley.", "The sums count the calculated bands' states within 1.2 eV of the band edges, with BoltzTraP2's limit on the Fermi function's argument (fd._FD_XMAX) set to 60. For the second set, our script finds the mean squared velocity at each energy in bins of 0.005 meV, on up to eight randomly shifted k-meshes.", "BoltzTraP2 interpolated the bands from 279 k-points that symmetry leaves distinct, and misses further points near the edges by about 1 meV. The crystal's lattice planes lie up to 9.3 Å apart, so each k-point near a band edge was put on a line of 12 across the zone, at right angles to those planes. As a check, the sums were repeated with lines of half as many, and with a Fourier series that is smoother from one line to the next, each time with other random shifts. That changes the given tables of Seebeck coefficients and conductivities by 3% or less, with a coefficient's size taken as at least 86 μV/K and at most 500.", "The remaining notes are on the crystal's structure and ground state.", "Another structure of this formula, one from the Materials Project in space group Pnma, lies 6 meV per atom below the crystal."]}, "run_times": {"this_property": ["r²SCAN+SOC single point with band energies, 3 runs (24 atoms, 36 k-points): from 41 s (bands at 43 k-points) to 3.8 min (bands at 181 k-points) on 16 vCPUs, summing to 5.5 min.", "BoltzTraP2, band interpolation and Boltzmann transport, 3 runs (24 atoms, 16 bands): from 19 s (144 irreducible k-points) to 26 s (279 irreducible k-points) on 4 vCPUs (Intel Xeon), summing to 65 s.", "BoltzTraP2, band interpolation and search for valleys (24 atoms, 16 bands, 104 irreducible k-points): 2 s on 4 vCPUs (Intel Xeon).", "Together these used 93 vCPU-minutes."]}}